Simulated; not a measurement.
{"formula": "MgCrB14", "space_group": "Imma", "property": "altermagnetism and spin splitting", "method": {"name": "r²SCAN", "program": "The DFT code and BoltzTraP2 26.3.1", "known_error": "Its classing of a given order agreed with a second analysis for all 137 antiferromagnets in our tests, and r²SCAN overstated the largest splitting by 40% in the one metal that we set against photoemission (Yang et al., arXiv:2405.12575)."}, "notes": ["The remaining notes are on the crystal's structure and ground state.", "r²SCAN puts the magnetic metals Cr, Fe and Co too low in energy beside many of their compounds, so one that has been made can seem unstable, most of all where that element is among its competing phases.", "r²SCAN can give a metal moments that are too large, or that the real one lacks, and can choose the wrong order."], "structure": {"cell": {"a": 5.898, "b": 10.325, "c": 8.129}, "sites": [["Mg", "4e", 0, 0.25, 0.6504], ["Cr", "4c", 0.25, 0.25, 0.25], ["B", "8h", 0, 0.0883, 0.1722], ["B", "8h", 0, 0.1476, 0.3887], ["B", "8h", 0, 0.1668, 0.9681], ["B", "16j", 0.1578, 0.0619, 0.8359], ["B", "16j", 0.247, 0.0809, 0.0448]], "relaxed_in": "r²SCAN", "starting_structure": "a calculated one from the Alexandria database"}, "values": {"is_altermagnet": true, "largest_spin_moment_within_a_sphere_μB": 2.47, "wave_type": "d", "mean_splitting_in_the_top_1_eV_of_filled_states_eV": 0.228, "mean_splitting_in_the_bottom_1_eV_of_empty_states_eV": 0.2, "largest_splitting_in_those_filled_states_eV": 0.96, "largest_spin_polarisation_of_a_current_percent": null, "is_clearly_below_other_sorts_of_order": null, "best_other_order_less_best_altermagnet_meV_per_magnetic_atom": 28}, "ground_state": {"method": "r²SCAN", "program": "dft", "energy_above_hull_meV_per_atom": 68, "magnetic_order": "antiferromagnetic"}, "notes_on_the_results": {"notes": ["In the calculated order, spins are opposed in all of the Cr–Cr pairs at 2.95 Å. The real crystal's pattern can be another.", "It is an altermagnet, of d-wave type. No translation or inversion takes one spin's atoms to the other's, but a twofold rotation does. So the two spins' bands are split, with a sign that changes across two surfaces through Γ. Of the orders that were searched, the best that isn't an altermagnet lies 28 meV per Cr higher. That compares the best order of each sort on the structure and k-points of the search's rougher runs, and so leaves out what each gains by relaxing. The two oppose about the same shares of the near pairs of spins, so a list of orders by those shares may show them as one. An order that alternates from cell to cell is no altermagnet. For each of the 4 distinct ways to double the cell, the one that is most like this order was also run, with no atom moved from this order's own relaxed structure. The lowest of those, which alternates across the (011) planes, lies 29 meV per Cr higher. The energy that is given for the best other order counts the lowest of the doubled cells too.", "The splittings leave out spin–orbit coupling, and are between each band and the same band of the other spin at its k-point. A mean splitting is over a mesh of 1,009 k-points that is skewed to keep off the planes where symmetry allows no splitting. The largest splitting found in the top 1 eV of the filled states is 0.96 eV, between −0.81 and +0.15 eV from the Fermi level, at a point near k = (0.33, 0.02, 0.41). Bands are paired in order of energy, which understates a splitting where they cross. By BoltzTraP2, at 300 K and with one relaxation time for both spins, a current is polarised by 5% at most, which is less than the k-mesh resolves. Here k is in the reciprocal axes of the conventional cell."]}, "run_times": {"this_property": ["r²SCAN single point with band energies (32 atoms, 360 k-points, bands at 504 k-points, spin-polarised): 33 s on 16 vCPUs (AMD EPYC).", "BoltzTraP2, band interpolation and Boltzmann transport for one spin (32 atoms, 5 bands, 277 irreducible k-points): 3 s on 16 vCPUs (AMD EPYC).", "r²SCAN single point, 5 runs (spin-polarised): from 11 s (32 atoms, 192 k-points) to 2.2 min (64 atoms, 96 k-points) on 16 vCPUs, summing to 4.5 min.", "Together these used 81 vCPU-minutes."]}}